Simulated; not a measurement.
{"formula": "K2PbS2", "space_group": "P2_1/c", "property": "band gap", "method": {"name": "HSE06, without phonons or spin–orbit coupling, but for the values that name the coupling", "program": "dft", "known_error": "In our tests on 150 semiconductors to which it gave 1 to 4 eV, HSE06 missed the measured gap by 0.3 eV on average, and was up to about 1 eV too narrow in ionic ones."}, "notes": ["The change that spin–orbit coupling makes to the gap is from HSE06 made self-consistent with it.", "In our tests on 16 gaps under 4 eV, HSE06 with the coupling was 0.2 eV narrower than measured on average, and it can be 1 eV narrower in an ionic crystal."], "values": {"band_gap_eV": 2.04, "gap_type": "direct", "valence_top_at": "Γ", "conduction_bottom_at": "Γ", "least_direct_gap_eV": 2.04, "band_gap_with_spin_orbit_eV": 1.9, "least_direct_gap_with_spin_orbit_eV": 1.9}, "structure": {"cell": {"a": 10.554, "b": 7.927, "c": 7.704, "beta": 104.45}, "sites": [["K", "4e", 0.0305, 0.2384, 0.0128], ["K", "4e", 0.3139, 0.6528, 0.0063], ["Pb", "4e", 0.3572, 0.1565, 0.9392], ["S", "4e", 0.1468, 0.5343, 0.2838], ["S", "4e", 0.4631, 0.5406, 0.7188]], "relaxed_in": "r²SCAN+rVV10", "starting_structure": "a calculated one from the Open Quantum Materials Database"}, "ground_state": {"method": "r²SCAN+rVV10", "program": "dft", "energy_above_hull_meV_per_atom": 18, "band_gap_eV": 1.69, "band_gap_with_spin_orbit_eV": 1.55, "magnetic_order": "none"}, "run_times": {"this_property": ["HSE06 single point with band energies (20 atoms, 18 k-points, bands at 6 k-points): 47 s on 32 vCPUs (Intel Xeon).", "HSE06 single point (20 atoms, 8 k-points): 25 s on 16 vCPUs (Intel Xeon).", "HSE06+SOC single point (20 atoms, 8 k-points): 3.0 min on 16 vCPUs (Intel Xeon).", "Together these used 81 vCPU-minutes."]}}